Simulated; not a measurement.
{"formula": "In2AlP3", "space_group": "I-4m2", "property": "dielectric response", "method": {"name": "r²SCAN perturbation theory, at 0 K", "program": "dft", "known_error": "In our tests against measurements, in r²SCAN, electronic permittivities of main-group and closed-shell compounds were typically 4% too high (65 crystals), and static ones under 20 were 4% off (85, mostly measured at room temperature)."}, "notes": ["The indices and the reflectance, at normal incidence, hold well below the gap and above the vibrations, and the polarisability is by Clausius and Mossotti's relation. A single permittivity is a mean over directions, and the single index and the reflectance follow from the mean electronic permittivity. The principal indices are listed lowest first, and the birefringence is their spread.", "Tensors have x along a and y in the plane of a and b, and a Born tensor is that of the atom at its site's listed position, with a row for each direction of the field. An element's sites are numbered in the structure's order.", "The listed frequencies are harmonic, at Γ and transverse, with each degenerate set given once. Stability away from Γ wasn't calculated.", "The static permittivity is for a cell that keeps its shape, so it leaves out any part from a piezoelectric strain.", "The remaining notes are on the crystal's structure and ground state.", "The gap in r²SCAN is typically 20 to 30% too narrow, by our tests."], "caution": "Some of these results are doubtful; see the notes after them.", "values": {"static_permittivity": 11.4, "electronic_permittivity": 8.73, "ionic_permittivity": 2.69, "refractive_index": 2.95, "principal_refractive_indices": [2.951, 2.951, 2.961], "birefringence": 0.01, "reflectance_below_the_gap": 0.244, "electronic_polarisability_Å3_per_formula_unit": 24.6, "static_permittivity_tensor": [[11.4, 0, 0], [0, 11.4, 0], [0, 0, 11.4]], "electronic_permittivity_tensor": [[8.71, 0, 0], [0, 8.71, 0], [0, 0, 8.77]], "born_charges_e": [{"site": "In", "mean": 2.5, "tensor": [[2.43, 0, 0], [0, 2.51, 0], [0, 0, 2.57]]}, {"site": "Al", "mean": 2.33, "tensor": [[2.4, 0, 0], [0, 2.4, 0], [0, 0, 2.19]]}, {"site": "P1", "mean": -2.42, "tensor": [[-2.4, 0, 0], [0, -2.4, 0], [0, 0, -2.46]]}, {"site": "P2", "mean": -2.46, "tensor": [[-2.58, 0, 0], [0, -2.36, 0], [0, 0, -2.43]]}], "infrared_active_frequencies_cm-1": [68, 112, 226, 310, 316, 329, 402, 414], "permittivity_that_each_adds": [0.0, 0.13, 0.17, 1.03, 0.0, 0.48, 0.65, 0.23], "other_optical_frequencies_cm-1": [155, 340], "highest_polar_longitudinal_frequency_cm-1": 434}, "structure": {"cell": {"a": 4.067, "c": 17.308}, "sites": [["In", "4e", 0, 0, 0.3377], ["Al", "2a", 0, 0, 0], ["P", "2c", 0, 0.5, 0.25], ["P", "4f", 0, 0.5, 0.5737]], "relaxed_in": "r²SCAN", "starting_structure": "a calculated one, made by putting other elements into a structure from the Materials Project or the Crystallography Open Database and relaxing it with the learned potential PET-OMat"}, "ground_state": {"method": "r²SCAN", "program": "dft", "energy_above_hull_meV_per_atom": 15, "magnetic_order": "none"}, "notes_on_the_results": {"notes": ["The k-mesh may be coarse for the vibrations. It wasn't refined further, since a small error in their forces would change the static permittivity by under 4%.", "Of the 2.69 that the ions add to the mean permittivity, 1.03 comes from the vibration at 310 cm⁻¹ (kinetic energy 83% P and 17% In), 0.65 from that at 402 cm⁻¹ (51% Al and 49% P) and 0.48 from that at 329 cm⁻¹ (85% P and 12% In). The lowest vibration that adds 0.1 or more is at 112 cm⁻¹ (41% P, 41% Al and 18% In), and adds 0.13. The polar vibrations' mean frequency, weighted by what each adds and taken over inverse squares, is 280 cm⁻¹.", "The lowest optical vibration's kinetic energy is 86% In and 14% P, and the highest one's 60% Al and 40% P."]}, "run_times": {"this_property": ["r²SCAN DFPT Γ-point phonons, permittivity and Born charges with their ground state (6 atoms, 100 k-points, 600-point k-mesh for the density and further k-points of its own for the field's response): 53 s on 4 vCPUs (Intel Xeon 6975P-C)."]}}